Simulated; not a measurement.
{"formula": "Na2Li2B2O5", "space_group": "Cmcm", "property": "Bader charges", "method": {"name": "r²SCAN, with Bader's analysis of the density", "program": "our DFT code", "known_error": "In our tests on over 100 crystals, our DFT code's and VASP's mean charges of an element differed by 0.01 e in the median, and by about 0.3 e at most, in perchlorates, where our DFT code's match a calculation with all the electrons."}, "notes": ["A Bader charge is not an oxidation state: in a salt it's usually smaller, and in an alloy it also counts how the atoms share the space.", "Our own script averages the atoms' charges, and gives any maximum of the density on a bond between two like atoms of a non-metal or metalloid to those atoms.", "The remaining notes are on the crystal's structure and ground state.", "The gap in r²SCAN is typically 20 to 30% too narrow, by our tests."], "structure": {"cell": {"a": 3.275, "b": 9.978, "c": 13.365}, "sites": [["Na", "4a", 0, 0, 0], ["Na", "4c", 0, 0.1235, 0.25], ["Li", "8f", 0, 0.2899, 0.5688], ["B", "8f", 0, 0.4105, 0.1523], ["O", "4c", 0, 0.3552, 0.25], ["O", "8f", 0, 0.3179, 0.0764], ["O", "8f", 0, 0.4561, 0.6355]], "relaxed_in": "r²SCAN", "starting_structure": "a measured one from the Crystallography Open Database"}, "values": {"mean_charges_e": {"Na": 0.88, "Li": 0.89, "B": 2.4, "O": -1.67}, "mean_basin_volumes_Å3": {"Na": 8.2, "Li": 3.0, "B": 1.6, "O": 16.7}}, "ground_state": {"method": "r²SCAN", "program": "our DFT code", "energy_above_hull_meV_per_atom": 0, "magnetic_order": "none"}, "run_times": {"this_property": ["Our DFT code, r²SCAN single point with Bader charges (22 atoms, 192 k-points): 25 s on 4 vCPUs (AMD EPYC)."]}}